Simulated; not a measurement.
{"formula": "MgCo2Al3", "space_group": "P4/mmm", "property": "electric field gradients and quadrupole couplings", "method": {"name": "r²SCAN", "program": "dft", "known_error": "In our tests on 74 crystals, none a known magnet or with a U, 83 quadrupole couplings lay typically 10% from the measured ones, but small ones can be far off, and in four salts with nearly degenerate d orbitals Fe's Mössbauer splittings were mostly 1.6 to 3 times too large."}, "notes": ["The gradients are for atoms at rest. Vzz is the tensor's principal value of largest size. A coupling is the size of eQVzz/h, for the isotope's tabulated quadrupole moment Q (Stone, IAEA, INDC(NDS)-0833, 2021). A site's number counts its element's sites in the structure's order.", "The gradients are those of the magnetic state, whose order, uneven filling of the orbitals or slight distortion can give a site a gradient or an asymmetry that the structure's symmetry forbids. Where it makes a site's atoms differ, the largest is given. An NQR line leaves out the hyperfine field of that order, which would split it.", "The remaining notes are on the crystal's structure and ground state.", "r²SCAN puts the magnetic metals Cr, Fe and Co too low in energy beside many of their compounds, so one that has been made can seem unstable, most of all where that element is among its competing phases.", "r²SCAN can give a metal moments that are too large, or that the real one lacks, and can choose the wrong order."], "caution": "Some of these results are doubtful; see the notes after them.", "structure": {"cell": {"a": 2.892, "c": 9.863}, "sites": [["Mg", "1a", 0, 0, 0], ["Co", "2g", 0, 0, 0.3539], ["Al", "1d", 0.5, 0.5, 0.5], ["Al", "2h", 0.5, 0.5, 0.2215]], "relaxed_in": "r²SCAN", "starting_structure": "a calculated one from the Alexandria database"}, "values": {"sites": {"Mg": {"Vzz_1e21_V_per_m2": 0.27, "asymmetry": 0.0, "isotope": "25Mg", "quadrupole_coupling_size_MHz": 1.28, "highest_NQR_line_MHz": 0.383}, "Co": {"Vzz_1e21_V_per_m2": 0.62, "asymmetry": 0.0, "isotope": "59Co", "quadrupole_coupling_size_MHz": 6.29, "highest_NQR_line_MHz": 1.35}, "Al1": {"Vzz_1e21_V_per_m2": -0.13, "asymmetry": 0.0, "Vzz_axis": "along c (towards a neighbouring Al)", "isotope": "27Al", "quadrupole_coupling_size_MHz": 0.451, "highest_NQR_line_MHz": 0.135}, "Al2": {"Vzz_1e21_V_per_m2": 0.8, "asymmetry": 0.0, "Vzz_axis": "along c", "isotope": "27Al", "quadrupole_coupling_size_MHz": 2.82, "highest_NQR_line_MHz": 0.846}}}, "ground_state": {"method": "r²SCAN", "program": "dft", "energy_above_hull_meV_per_atom": 77, "magnetic_order": "ferromagnetic"}, "notes_on_the_results": {"notes": ["By Löwdin's projections, Al1's p orbital along the axis of Vzz holds 0.78 electrons, and the two across it 0.80 each on average; Al2's p orbital along the axis of Vzz holds 0.96 electrons, and the two across it 0.85 each on average. These counts move charge from anions to cations, so they compare only between sites with like neighbours, and to about 0.03 electron. In our tests an imbalance of under 0.2 electron followed the gradient poorly.", "At Mg and Co, a coarser mesh of k-points may change the gradient by up to a quarter, or by 0.04 × 10²¹ V/m² where it is small."]}, "run_times": {"this_property": ["r²SCAN single point with electric field gradients, 2 runs (6 atoms, spin-polarised): 22 s (2,312 k-points) and 33 s (4,704 k-points) on 16 vCPUs (AMD EPYC).", "r²SCAN single point (6 atoms, 1,152 k-points, spin-polarised): 37 s on 4 vCPUs (AMD EPYC).", "Together these used 17 vCPU-minutes."]}}